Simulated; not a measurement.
{"formula": "K4V2O3(SO4)4", "space_group": "P-1", "property": "band gap", "method": {"name": "HSE06, without phonons or spin–orbit coupling, but for the values that name the coupling", "program": "dft", "known_error": "In our tests on 25 oxides of early transition metals to which it gave 2 to 4 eV, HSE06 missed the measured gap, mostly an edge of absorption, by 0.4 eV on average, and was usually too wide."}, "notes": ["Coordinates of k are in the reciprocal axes of the conventional cell."], "structure": {"cell": {"a": 7.878, "b": 10.434, "c": 11.912, "alpha": 76.74, "beta": 74.94, "gamma": 71.21}, "sites": [["K", "2i", 0.0602, 0.1652, 0.0486], ["K", "2i", 0.2041, 0.6509, 0.5527], ["K", "2i", 0.2926, 0.4581, 0.1436], ["K", "2i", 0.401, 0.0308, 0.3417], ["V", "2i", 0.1184, 0.2232, 0.6941], ["V", "2i", 0.4573, 0.2831, 0.7969], ["S", "2i", 0.0764, 0.9984, 0.6501], ["S", "2i", 0.1949, 0.5239, 0.8622], ["S", "2i", 0.3003, 0.3168, 0.472], ["S", "2i", 0.4228, 0.8245, 0.0034], ["O", "2i", 0.0137, 0.1476, 0.5939], ["O", "2i", 0.0456, 0.5995, 0.8018], ["O", "2i", 0.0594, 0.7107, 0.2178], ["O", "2i", 0.0758, 0.0548, 0.2855], ["O", "2i", 0.1259, 0.3689, 0.5706], ["O", "2i", 0.1738, 0.022, 0.7374], ["O", "2i", 0.1726, 0.3947, 0.9371], ["O", "2i", 0.2052, 0.9157, 0.566], ["O", "2i", 0.2348, 0.9022, 0.0034], ["O", "2i", 0.233, 0.3233, 0.3678], ["O", "2i", 0.2493, 0.608, 0.9205], ["O", "2i", 0.2977, 0.2204, 0.7598], ["O", "2i", 0.3647, 0.472, 0.7615], ["O", "2i", 0.3772, 0.1744, 0.5259], ["O", "2i", 0.3717, 0.7462, 0.3069], ["O", "2i", 0.4137, 0.4064, 0.4584], ["O", "2i", 0.4382, 0.6824, 0.0782], ["O", "2i", 0.4601, 0.1857, 0.1117], ["O", "2i", 0.494, 0.1214, 0.9197]], "relaxed_in": "r²SCAN", "starting_structure": "a calculated one from the Materials Project"}, "values": {"band_gap_eV": 3.44, "gap_type": "direct", "valence_top_at": "zone-boundary point k = (0, 0.5, 0.5)", "conduction_bottom_at": "zone-boundary point k = (0, 0.5, 0.5)", "least_direct_gap_eV": 3.44, "band_gap_with_spin_orbit_eV": 3.44}, "ground_state": {"method": "r²SCAN", "program": "dft", "energy_above_hull_meV_per_atom": 0, "band_gap_eV": 2.18, "magnetic_order": "none"}, "notes_on_the_results": {"notes": ["The conduction bands are as low at the zone-boundary point k = (0.5, 0.5, 0), to within 0.01 eV.", "Spin–orbit coupling doesn't change the gap in r²SCAN on this structure, and so is taken not to change HSE06's."]}, "run_times": {"this_property": ["HSE06 single point with band energies (58 atoms, 8 k-points, bands at 4 k-points): 35 s on 32 vCPUs (AMD EPYC).", "r²SCAN+SOC single point with band energies (58 atoms, 12 k-points, with a search for the band edges over many further k-points): 2.4 min on 16 vCPUs (Intel Xeon).", "Together these used 57 vCPU-minutes.", "Of these, the runs added for a study of the band edges with spin–orbit coupling (methods run: r²SCAN+SOC) used 38 vCPU-minutes.", "A calculation may also rest on runs that weren't added for it."]}}